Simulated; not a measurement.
{"formula": "Al2GeS", "space_group": "I-42d", "property": "elastic stiffness", "method": {"name": "r²SCAN, from the stresses under strains of about 1% with the atoms relaxed, at 0 K", "program": "dft", "known_error": "In our tests of r²SCAN on semiconductors and insulators without moments, the bulk modulus was typically 6% from the measured one (167 crystals), and the shear modulus 4%, mostly too high (57)."}, "notes": ["The constants are the independent ones, in Voigt's notation, with x along a and y in the plane of a and b.", "The first three moduli are a polycrystal's, as Hill's means of Reuss's and Voigt's bounds, and they give the sound speeds and the Debye temperature. The hydrostatic bulk modulus is a single crystal's, in the limit of zero pressure. The minimum conductivity is Cahill's estimate of what vibrations alone would carry in the same solid fully disordered, at high temperature, and isn't the crystal's.", "An elastically stable crystal can still have unstable vibrations.", "The remaining notes are on the crystal's structure and ground state.", "The gap in r²SCAN is typically 20 to 30% too narrow, by our tests."], "values": {"bulk_modulus_GPa": 68.9, "shear_modulus_GPa": 38.1, "young_modulus_GPa": 96.5, "poisson_ratio": 0.27, "elastically_stable": true, "elastic_constants_GPa": {"C11": 99.4, "C12": 56.1, "C13": 50.1, "C33": 109, "C44": 49.0, "C66": 54.1}, "density_g_per_cm3": 3.01, "hydrostatic_bulk_modulus_GPa": 68.9, "bulk_modulus_bounds_GPa": [68.9, 68.9], "shear_modulus_bounds_GPa": [35.7, 40.5], "universal_anisotropy_index": 0.68, "bulk_over_shear_modulus": 1.81, "young_moduli_along_x_y_z_GPa": [62.1, 62.1, 76.8], "linear_compressibilities_along_x_y_z_per_TPa": [4.94, 4.94, 4.63], "longitudinal_sound_speed_km_per_s": 6.31, "transverse_sound_speed_km_per_s": 3.56, "mean_sound_speed_km_per_s": 3.96, "debye_temperature_K": 421, "minimum_lattice_thermal_conductivity_W_per_m_K": 0.95}, "structure": {"cell": {"a": 5.563, "c": 11.317}, "sites": [["Al", "8d", 0.2485, 0.25, 0.125], ["Ge", "4a", 0, 0, 0], ["S", "4b", 0, 0, 0.5]], "relaxed_in": "r²SCAN", "starting_structure": "a calculated one from the Alexandria database"}, "ground_state": {"method": "r²SCAN", "program": "dft", "energy_above_hull_meV_per_atom": 41, "magnetic_order": "none"}, "run_times": {"this_property": ["r²SCAN relaxation in a fixed cell for the elastic constants, 4 runs (8 atoms, 147 k-points, 4 steps): 15 to 50 s each on 4 vCPUs, summing to 1.8 min."]}}